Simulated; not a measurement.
{"formula": "KNaMnSi4O10", "space_group": "P-1", "property": "magnetic ground state among collinear orders", "method": {"name": "r²SCAN+U (U = 1.7 eV on Mn)", "program": "dft", "known_error": "On oxides and halides with a U in our tests, it told rightly whether a magnet has a net moment or is an antiferromagnet in 158 of 184, missed measured ordered moments by 0.3 μB on average, and gave an order to 10 of 11 that really have none. Its competing phases and elements may have used one too. Put on one zero, their energies agreed within 0.13 meV per atom in nine of ten, but about one magnetic run in fifty ended in another state."}, "notes": ["The moments are spins alone, and a site's is that within a sphere whose radius is about 0.4 of its atom's shortest bond.", "In our tests on oxides of divalent Mn or Ni, the gap in r²SCAN with a U was mostly too narrow, by up to 1.8 eV."], "caution": "Some of these results are doubtful; see the notes after them.", "structure": {"cell": {"a": 7, "b": 8.171, "c": 9.989, "alpha": 105.76, "beta": 99.28, "gamma": 114.69}, "sites": [["K", "2i", 0.1652, 0.2982, 0.491], ["Na", "2i", 0.1604, 0.6257, 0.9105], ["Mn", "2i", 0.3399, 0.3936, 0.0912], ["Si", "2i", 0.0633, 0.8619, 0.2323], ["Si", "2i", 0.2929, 0.677, 0.3695], ["Si", "2i", 0.3686, 0.1347, 0.7684], ["Si", "2i", 0.4622, 0.796, 0.7127], ["O", "2i", 0.0341, 0.2859, 0.9327], ["O", "2i", 0.109, 0.0753, 0.7065], ["O", "2i", 0.1258, 0.7661, 0.3452], ["O", "2i", 0.1939, 0.4619, 0.2561], ["O", "2i", 0.2775, 0.0712, 0.2678], ["O", "2i", 0.328, 0.6838, 0.5367], ["O", "2i", 0.3688, 0.941, 0.784], ["O", "2i", 0.4205, 0.6352, 0.7806], ["O", "2i", 0.4653, 0.1725, 0.6346], ["O", "2i", 0.4996, 0.3216, 0.9167]], "relaxed_in": "r²SCAN+U (U = 1.7 eV on Mn)", "starting_structure": "a measured one from the Crystallography Open Database"}, "values": {"magnetic_order": "antiferromagnetic", "kind_of_order_is_decided_in_this_method": true, "net_moment_μB_per_formula_unit": 0.0, "site_moments_μB": {"Mn": [4.16, -4.16]}, "list_of_orders": [{"order": "spins opposed in all of the Mn–Mn pairs at 3.34 Å, none at 5.71 Å, none at 5.90 Å and all at 7.61 Å", "energy_meV_per_magnetic_atom": -1.1}, {"order": "spins opposed in all of the Mn–Mn pairs at 3.34 Å, none at 5.71 Å, none at 5.90 Å and none at 7.61 Å", "energy_meV_per_magnetic_atom": -1.1}, {"order": "spins opposed in all of the Mn–Mn pairs at 3.34 Å, all at 5.71 Å, none at 5.90 Å and all at 7.61 Å", "energy_meV_per_magnetic_atom": -1.1}, {"order": "spins opposed in all of the Mn–Mn pairs at 3.34 Å, all at 5.71 Å, none at 5.90 Å and none at 7.61 Å", "energy_meV_per_magnetic_atom": -1.1}, {"order": "the ground state's order (spins opposed in all of the Mn–Mn pairs at 3.34 Å, all at 5.71 Å, all at 5.90 Å and all at 7.61 Å)", "energy_meV_per_magnetic_atom": -1.0}, {"order": "parallel spins", "energy_meV_per_magnetic_atom": 0}]}, "ground_state": {"method": "r²SCAN+U", "program": "dft", "energy_above_hull_meV_per_atom": 0}, "notes_on_the_results": {"notes": ["By their coarse meshes of k-points, the list's energies can be several meV off.", "Spins are opposed in all of the Mn–Mn pairs at 3.34 Å. The spins form alternating (1 0 −1) layers, 3.0 Å apart.", "This is the lowest state found from 16 collinear starts. The list's distances and energies, per Mn, are from rougher runs with fewer k-points, on the structure relaxed from parallel spins. With the full k-points, and relaxed only where that promised a gain, this state lies 1.0 meV per Mn below parallel spins. Relaxing this order promised next to no gain, so its structure is the one to which the parallel start relaxed. The order that is lowest in the list has no final run to set against this one, so the pattern of the opposed spins is in doubt. The list leaves out further states, from −1.0 up."]}}